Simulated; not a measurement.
{"formula": "Ba2ZnPN", "space_group": "P2_1/m", "property": "orbital make-up of the electronic states", "method": {"name": "r²SCAN+rVV10, with Löwdin's projections of the states", "program": "our DFT code", "known_error": "In our tests on 61 crystals, our DFT code and VASP agreed within 0.05 eV on a centre and 1 point on a share nine times in ten, but another choice of orbitals often changes a share by 10 to 60% of itself, and typically moves a centre by 0.1 eV, or by 0.3 for an early metal's d and 0.7 for a metal's p."}, "notes": ["Our DFT code projects the states on free atoms' orbitals, made orthogonal by Löwdin's method, and our own script averages over energy, so counts and shares are approximate.", "A shell's centre is the mean energy of the middle 80% of its filled states, over all its element's atoms, and its marks are the means around their 10% and 90% points. Its count includes its share of the bonds, so a formally empty shell has one too.", "What a shell has below the lowest energy that is counted, as in the 2s bands of N, O and F, is left out, so its count can be short.", "In our tests against measurement (in arXiv:1505.05245 and arXiv:2007.11150), r²SCAN put the d states of Zn and Cd 1.6 to 3.2 eV too high.", "Energies are from the valence-band top, and states are counted down to −12 eV, or −17 for Ba 5p and Zn 3d. A shell may have gaps between its marks, so its centre is a mean and needn't be a level. Weight in a distant band can pull a mark far out, and the centre too.", "The shares of the highest filled and the lowest empty state are means over any states that are degenerate with them. Those within 0.3 eV can differ, since a flatter band nearby can outweigh that state.", "The rest of the states lies in shells that aren't named, such as most elements' outer s, or in no orbital, as between the atoms. Most metals' empty p shells aren't projected on, so their neighbours' counts and shares take in part of that weight.", "The empty d shell of Ba is projected on for the shares, and not for the counts.", "The d shell of Ba is wide enough to take in part of the neighbours' states, so its weight in the filled states can be too high.", "These states are calculated without spin–orbit coupling, which would split Ba 5p."], "caution": "The crystal's structure or ground state is in some doubt; see the notes after the results.", "structure": {"cell": {"a": 7.034, "b": 4.08, "c": 9.05, "beta": 108.22}, "sites": [["Ba", "2e", 0.1811, 0.25, 0.3814], ["Ba", "2e", 0.2114, 0.25, 0.9633], ["Zn", "2e", 0.5343, 0.25, 0.7462], ["P", "2e", 0.655, 0.25, 0.3018], ["N", "2e", 0.822, 0.25, 0.827]], "relaxed_in": "r²SCAN+rVV10", "starting_structure": "a calculated one from the Alexandria database"}, "values": {"filled_shells": {"Ba 5p": {"electrons_per_atom": 6.0, "centre_eV": -12.77, "lower_mark_eV": -13.7, "upper_mark_eV": -11.7}, "Zn 3d": {"electrons_per_atom": 9.9, "centre_eV": -6.81, "lower_mark_eV": -7.0, "upper_mark_eV": -6.6}, "P 3p": {"electrons_per_atom": 4.7, "centre_eV": -1.74, "lower_mark_eV": -4.0, "upper_mark_eV": -0.6}, "N 2p": {"electrons_per_atom": 4.7, "centre_eV": -1.3, "lower_mark_eV": -3.2, "upper_mark_eV": -0.6}}, "shares_within_0.3_eV_of_the_valence_band_top_percent": {"P 3p": 46, "N 2p": 36, "Ba 5d": 8, "Zn 3d": 4, "the rest": 6}, "shares_within_0.3_eV_of_the_conduction_band_bottom_percent": {"Ba 5d": 79, "N 2p": 4, "P 3p": 3, "the rest": 14}, "shares_of_the_highest_filled_state_percent": {"P 3p": 48, "N 2p": 38, "Ba 5d": 5, "Zn 3d": 4, "the rest": 5}, "shares_of_the_lowest_empty_state_percent": {"Ba 5d": 79, "N 2p": 4, "P 3p": 1, "the rest": 15}}, "ground_state": {"method": "r²SCAN+rVV10", "program": "our DFT code", "energy_above_hull_meV_per_atom": 30, "magnetic_order": "none"}, "notes_on_the_results": {"notes": ["The highest energy at which Ba 5p holds most of the states is −11.36 eV, and the next band begins 1.45 eV above that.", "The remaining notes are on the crystal's structure and ground state.", "At its size, the gap in r²SCAN+rVV10 is typically 20 to 40% too narrow, by our tests, and can be under half the real one."]}, "run_times": {"this_property": ["Our DFT code, r²SCAN+rVV10 single point with density of states, 2 runs (10 atoms, 140 k-points, 882-point k-mesh for the density of states): 27 to 31 s each on 16 vCPUs (AMD EPYC).", "Of these, the runs added for the analysis of the shells (methods run: r²SCAN+rVV10) used 7.2 vCPU-minutes.", "Of these, the runs added for the analysis of the band edges (methods run: r²SCAN+rVV10) used 8.3 vCPU-minutes.", "A calculation may also rest on runs that weren't added for it."]}}